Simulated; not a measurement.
{"formula": "Na3NpO4(OH)2·2H2O", "space_group": "P2_1/c", "property": "refractive index and optical absorption", "method": {"name": "r²SCAN with spin–orbit coupling, by independent particles, with the shift that would give HSE06's gap without the coupling, and without excitons, local fields or phonons", "program": "dft", "known_error": "In our tests it missed 15 measured gaps of compounds of Tl, Pb or Bi by 0.4 eV on average, mostly too low, and eight refractive indices were 4% too high."}, "notes": ["Each transition is smeared by 0.1 eV, which limits how well an onset is placed.", "The remaining notes are on the crystal's structure and ground state.", "Where empty 5f levels set the gap, that in r²SCAN can be far narrower than a hybrid functional's, and we haven't tested it against measurement.", "With spin–orbit coupling a gap in r²SCAN is usually too narrow, so it needn't be nearer the real one than the gap without."], "caution": "Some of these results are doubtful; see the notes after them.", "values": {"refractive_index_at_long_wavelengths": 1.7, "electronic_permittivity": 2.9, "refractive_index_at_589_nm": 1.74, "refractive_index_at_589_nm_by_polarisation": {"at 24° from a": 1.63, "along b": 1.77, "at 47° from c": 1.8}, "birefringence_at_long_wavelengths": 0.157, "birefringence_at_589_nm": 0.171, "abbe_number": 28, "onset_of_direct_absorption_at_1_per_μm_eV": 3.39, "onset_above_band_gap_eV": 0.08, "onset_of_direct_absorption_at_10_per_μm_eV": 4.03, "direct_absorption_at_589_nm_per_μm": 0, "efficiency_of_an_ideal_solar_cell_0.5_μm_thick_by_direct_absorption_percent": 1.1}, "structure": {"cell": {"a": 7.804, "b": 7.725, "c": 6.798, "beta": 113}, "sites": [["Na", "2a", 0, 0, 0], ["Na", "4e", 0.3599, 0.1779, 0.9035], ["Np", "2c", 0, 0, 0.5], ["O", "4e", 0.1231, 0.2154, 0.5424], ["O", "4e", 0.158, 0.561, 0.2832], ["O", "4e", 0.2258, 0.5914, 0.8725], ["O", "4e", 0.474, 0.0526, 0.2484], ["H", "4e", 0.2098, 0.7152, 0.8406], ["H", "4e", 0.3807, -0.008, 0.2913], ["H", "4e", 0.4121, 0.5669, 0.1202]], "relaxed_in": "r²SCAN", "starting_structure": "a measured one from the Crystallography Open Database"}, "ground_state": {"method": "r²SCAN", "program": "dft", "energy_above_hull_meV_per_atom": 5, "magnetic_order": "none"}, "notes_on_the_results": {"notes": ["Every transition is moved up by 1.88 eV, which without the coupling would make the least direct gap 3.60 eV, as in HSE06. The coupling narrows r²SCAN's least direct gap by 0.29 eV, to 1.44 eV, which the shift makes 3.31 eV. It narrows r²SCAN's band gap by 0.29 eV, and the same change turns the 3.60 eV in HSE06 into 3.31 eV.", "Some polarisation reaches 1 per μm at 3.36 eV, but from 3.56 to 3.76 eV none does, and only at 3.92 eV do they all. The first polarisation lies at 3° from c and the last at 18° from a, 52° apart. In between, the strongest absorption falls back to 0.25 per μm, at 3.64 eV.", "Up to 10 eV, the mean ε₂, smoothed, has 6 peaks, of which the lowest in energy and the most prominent are 0.57 at 4.0 eV, 2.0 at 5.2 eV, 2.6 at 8.0 eV and 2.6 at 9.4 eV.", "Without the coupling, by the same functional and shift, absorption would reach 1 per μm at 4.49 eV, which is 0.89 eV above its band gap of 3.60 eV; the spread between polarisations would be 0.86 eV; the index at 589 nm would be 1.74; the Abbe number would be 29.8; a film's efficiency would be 0.4%.", "With an empty 5f shell, the real absorption can begin far under HSE06's gap. UO₃'s begins about 1 eV under it (Wei et al., Chem. Sci. 16, 6744, 2025), and uranyl salts absorb from 2.5 eV (Skrodzki et al., Sci. Rep. 8, 11629, 2018), though our HSE06 gives UO₂F₂ a gap of 5.0 eV. The shift exceeds the unshifted direct gap with the coupling, so the strength of the absorption near the edge is uncertain. r²SCAN misplaces the f levels of Np, so the transitions from or to them are unreliable.", "A weaker band lies below the main absorption, and the onset at 1 per μm may be either's."]}, "run_times": {"this_property": ["r²SCAN single point (36 atoms, 24 k-points): 20 s on 4 vCPUs (AMD EPYC).", "HSE06 single point with band energies (36 atoms, 24 k-points, bands at 4 k-points): 2.8 min on 16 vCPUs (AMD EPYC).", "r²SCAN+SOC single point with band energies (36 atoms, 24 k-points, with a search for the band edges over many further k-points): 8.0 min on 16 vCPUs (AMD EPYC).", "r²SCAN+SOC single point with independent-particle optics (36 atoms, 72 k-points, 576-point k-mesh for the optics, 228 empty bands): 35 min on 32 vCPUs (AMD EPYC).", "r²SCAN single point with independent-particle optics, 2 runs (36 atoms, 114 empty bands): 3.2 min (48 k-points) and 3.5 min (72 k-points, 576-point k-mesh for the optics) on 16 vCPUs (AMD EPYC).", "Together these used 24 vCPU-hours."]}}